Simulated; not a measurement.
{"formula": "Sb2Se3", "space_group": "R-3m", "property": "orbital make-up of the electronic states", "method": {"name": "r²SCAN+rVV10, with Löwdin's projections of the states", "program": "our DFT code", "known_error": "In our tests on 61 crystals, our DFT code and VASP agreed within 0.05 eV on a centre and 1 point on a share nine times in ten, but another choice of orbitals often changes a share by 10 to 60% of itself, and typically moves a centre by 0.1 eV, or by 0.3 for an early metal's d and 0.7 for a metal's p."}, "notes": ["Our DFT code projects the states on free atoms' orbitals, made orthogonal by Löwdin's method, and our own script averages over energy, so counts and shares are approximate.", "A shell's centre is the mean energy of the middle 80% of its filled states, over all its element's atoms, and its marks are the means around their 10% and 90% points. Its count includes its share of the bonds, so a formally empty shell has one too.", "Energies are from the valence-band top, and states are counted down to −17 eV. A shell may have gaps between its marks, so its centre is a mean and needn't be a level. Weight in a distant band can pull a mark far out, and the centre too.", "The shares of the highest filled and the lowest empty state are means over any states that are degenerate with them. Those within 0.3 eV can differ, since a flatter band nearby can outweigh that state.", "The rest of the states lies in shells that aren't named, such as most elements' outer s, or in no orbital, as between the atoms.", "These states are calculated without spin–orbit coupling, which would split Sb 5p and Se 4p, and could mix or swap the make-up of the band edges.", "The remaining notes are on the crystal's structure and ground state.", "With spin–orbit coupling a gap in r²SCAN+rVV10 is usually too narrow, so it needn't be nearer the real one than the gap without."], "caution": "The crystal's structure or ground state is in some doubt; see the notes after the results.", "values": {"filled_shells": {"Sb 5s": {"electrons_per_atom": 1.9, "centre_eV": -8.81, "lower_mark_eV": -12.8, "upper_mark_eV": -1.4}, "Sb 5p": {"electrons_per_atom": 2.5, "centre_eV": null, "lower_mark_eV": null, "upper_mark_eV": -2.4}, "Se 4p": {"electrons_per_atom": 4.4, "centre_eV": -3.19, "lower_mark_eV": -6.5, "upper_mark_eV": -1.0}}, "shares_within_0.3_eV_of_the_valence_band_top_percent": {"Se 4p": 68, "Sb 5s": 18, "Sb 5p": 9, "the rest": 4}, "shares_within_0.3_eV_of_the_conduction_band_bottom_percent": {"Sb 5p": 60, "Se 4p": 17, "Sb 5s": 3, "the rest": 19}, "shares_of_the_highest_filled_state_percent": {"Se 4p": 73, "Sb 5s": 20, "Sb 5p": 2, "the rest": 5}, "shares_of_the_lowest_empty_state_percent": {"Sb 5p": 72, "Se 4p": 3, "Sb 5s": 1, "the rest": 24}}, "structure": {"cell": {"a": 4.03, "c": 28.992}, "sites": [["Sb", "6c", 0, 0, 0.3981], ["Se", "3a", 0, 0, 0], ["Se", "6c", 0, 0, 0.2153]], "relaxed_in": "r²SCAN+rVV10", "starting_structure": "a calculated one from the Open Quantum Materials Database"}, "ground_state": {"method": "r²SCAN+rVV10", "program": "our DFT code", "energy_above_hull_meV_per_atom": 17, "magnetic_order": "none"}, "notes_on_the_results": {"notes": ["Part of Sb 5p lies far down, among the s bands, which pull its lower mark down to −11.6 eV, and can pull its centre too, which comes out at −4.67 eV, so neither is given as a value.", "The remaining notes are on the crystal's structure and ground state.", "The crystal lies 17 meV per atom above another structure of this formula, a measured one (COD 1537807) in space group Pnma, whose strongest bonds, judged by their lengths, form chains.", "In r²SCAN+rVV10, a gap as narrow as this crystal's is often half the real one, or less."]}, "run_times": {"this_property": ["Our DFT code, r²SCAN+rVV10 single point with density of states (5 atoms, 9×9×9 k-mesh, 16×16×16 k-mesh for the density of states): 14 s on 16 vCPUs (AMD EPYC)."]}}